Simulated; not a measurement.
{"formula": "SrZnTi2O6", "space_group": "C2/c", "property": "band gap", "method": {"name": "HSE06, without phonons or spin–orbit coupling, but for the values that name the coupling", "program": "dft"}, "notes": ["HSE06's band edges were sought on its k-mesh, at points where the ground state's bands lie at or near their edges, and where its own levels pointed to a narrower gap. So a place that symmetry doesn't fix is usually taken from those bands, and is only rough.", "Coordinates of k are in the reciprocal axes of the conventional cell."], "values": {"band_gap_eV": 5.02, "gap_type": "indirect, but nearly direct", "valence_top_at": "zone-boundary point k = (0, 1, 0)", "conduction_bottom_at": "near k = (0.11, 1, 0.14)", "least_direct_gap_eV": 5.04, "least_direct_gap_at": "near k = (0.01, 1, −0.07)", "band_gap_with_spin_orbit_eV": 5.02}, "structure": {"cell": {"a": 9.247, "b": 11.028, "c": 6.262, "beta": 114.74}, "sites": [["Sr", "4e", 0, 0.1061, 0.25], ["Zn", "4e", 0, 0.7973, 0.25], ["Ti", "8f", 0.146, 0.4212, 0.1734], ["O", "8f", 0.0958, 0.2713, 0.06], ["O", "8f", 0.1181, 0.4558, 0.4535], ["O", "8f", 0.1379, 0.0808, 0.6889]], "relaxed_in": "r²SCAN", "starting_structure": "a calculated one from the Alexandria database"}, "ground_state": {"method": "r²SCAN", "program": "dft", "energy_above_hull_meV_per_atom": 69, "band_gap_eV": 3.75, "magnetic_order": "none"}, "notes_on_the_results": {"notes": ["At their nearest, the two edges' k-points lie 0.21 Å⁻¹ apart.", "Spin–orbit coupling doesn't change the gap in r²SCAN on this structure, and so is taken not to change HSE06's."], "on_the_method": {"known_error": "In our tests on 35 oxides of early transition metals to which it gave over 4 eV, HSE06's gap was always wider than the measured one, mostly an edge of absorption, by 1.0 eV on average."}}, "run_times": {"this_property": ["HSE06 single point with band energies (20 atoms, 3×3×3 k-mesh, bands at 8 k-points): 33 s on 16 vCPUs (AMD EPYC).", "r²SCAN+SOC single point with band energies (20 atoms, 36 k-points, with a search for the band edges over many further k-points): 19 s on 16 vCPUs (AMD EPYC).", "Together these used 14 vCPU-minutes.", "Of these, the runs added for a study of the band edges with spin–orbit coupling (methods run: r²SCAN+SOC) used 5.1 vCPU-minutes.", "A calculation may also rest on runs that weren't added for it."]}}